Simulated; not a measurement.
{"formula": "KPrS2", "space_group": "R-3m", "property": "Seebeck coefficient against doping and temperature", "of": {"carriers": "holes"}, "method": {"name": "Boltzmann equation at a constant relaxation time, on r²SCAN's bands with spin–orbit coupling and without rVV10", "program": "VASP 6.6.1 and BoltzTraP2 26.3.1", "known_error": "In our only tests with gaps over 1 eV in r²SCAN, on three oxides and TiCoSb, whose gaps reach 2.2 eV, it fell short of all 14 measured coefficients, typically by a third."}, "notes": ["The bands are VASP's, with its own PAW files, since our DFT code can't give spin–orbit coupling with the PAW files that we made to hold 4f in the core. So their gap without the coupling can differ from the ground state's.", "BoltzTraP2 interpolated the bands from 240 k-points that symmetry leaves distinct, and misses further points near the edges by about 2 meV.", "Each mass is that of one parabolic band with as many holes and the same conductivity or Seebeck coefficient.", "The values without an axis are for grains of all orientations side by side.", "While one sign of carrier conducts, the coefficient depends on how the relaxation time changes with energy, and not on its length. The second set of values has scattering in proportion to the density of states, which in doped crystals missed measurements by more, nearly always falling short, and sometimes had the wrong sign.", "Doping only moves the Fermi level in the static crystal's bands, which is crude at 10²¹ per cm³. Phonon drag and polarons are left out, and whether the crystal can be so doped or so heated isn't calculated.", "The remaining notes are on the crystal's structure and ground state.", "Pr is calculated as trivalent, with its 4f electrons held in the core, so their moment and levels are left out. Its PAW file is pslibrary's, regenerated with an added f projector that was set by agreement with VASP.", "The gap in r²SCAN+rVV10 is usually too narrow, but the 4f levels that are left out, above all Pr's and Tb's, can really lie inside a wide gap, and make the real one narrower still."], "caution": "The crystal's structure or ground state is in some doubt; see the notes after the results.", "structure": {"cell": {"a": 4.206, "c": 21.872}, "sites": [["K", "3a", 0, 0, 0], ["Pr", "3b", 0, 0, 0.5], ["S", "6c", 0, 0, 0.2375]], "relaxed_in": "r²SCAN+rVV10", "starting_structure": "a measured one from the Crystallography Open Database"}, "values": {"net_doping_per_cm3": [1e+18, 1e+19, 1e+20, 1e+21], "seebeck_coefficient_microvolt_per_K": {"300 K": [513, 320, 160, 72], "600 K": [669, 472, 286, 152], "900 K": [770, 572, 379, 212]}, "seebeck_coefficient_with_scattering_by_density_of_states_microvolt_per_K": {"300 K": [415, 223, 70, -20], "600 K": [544, 348, 162, 27], "900 K": [632, 434, 241, 82]}, "seebeck_coefficient_by_axis_microvolt_per_K": {"a": {"300 K": [512, 320, 160, 65], "600 K": [666, 469, 282, 149], "900 K": [769, 571, 377, 212]}, "c": {"300 K": [515, 322, 165, 112], "600 K": [693, 496, 311, 171], "900 K": [781, 583, 388, 211]}}, "conductivity_over_relaxation_time_1e18_per_ohm_m_s": {"300 K": [0.027, 0.26, 2.3, 13], "600 K": [0.017, 0.17, 1.6, 12], "900 K": [0.012, 0.12, 1.2, 10]}, "conductivity_over_relaxation_time_by_axis_1e18_per_ohm_m_s": {"a": {"300 K": [0.035, 0.35, 3.0, 17], "600 K": [0.022, 0.22, 2.1, 15], "900 K": [0.016, 0.16, 1.6, 13]}, "c": {"300 K": [0.0087, 0.085, 0.74, 5.4], "600 K": [0.0062, 0.062, 0.6, 5.1], "900 K": [0.005, 0.05, 0.49, 4.4]}}, "fermi_level_below_the_valence_band_top_eV": {"300 K": [-0.08, -0.02, 0.05, 0.18], "600 K": [-0.26, -0.14, -0.01, 0.14], "900 K": [-0.47, -0.29, -0.11, 0.09]}, "conductivity_mass_in_electron_masses": {"300 K": [1.1, 1.1, 1.2, 2.1], "600 K": [1.6, 1.7, 1.8, 2.4], "900 K": [2.3, 2.3, 2.3, 2.7]}, "seebeck_mass_in_electron_masses": {"300 K": [1.2, 1.2, 1.4, 2.5], "600 K": [1.9, 2.0, 2.1, 3.1], "900 K": [2.8, 2.9, 2.9, 3.5]}, "highest_power_factor_over_relaxation_time_1e10_W_per_m_K2_s": {"300 K": 6.8, "600 K": 27, "900 K": 46}, "doping_at_that_power_factor_per_cm3": {"300 K": 1e+21, "600 K": 1e+21, "900 K": 1e+21}, "seebeck_coefficient_at_that_power_factor_microvolt_per_K": {"300 K": 72, "600 K": 152, "900 K": 212}, "with_a_coefficient_of_at_least_100_microvolt_per_K": {"highest_power_factor_over_relaxation_time_1e10_W_per_m_K2_s": {"300 K": 6.5}, "doping_at_that_power_factor_per_cm3": {"300 K": 3e+20}, "seebeck_coefficient_at_that_power_factor_microvolt_per_K": {"300 K": 109}}, "gap_of_these_bands_eV": 2.54}, "ground_state": {"method": "r²SCAN+rVV10", "program": "our DFT code", "energy_above_hull_meV_per_atom": 0, "magnetic_order_without_4f_moments": "none"}, "notes_on_the_results": {"notes": ["The bands have a gap of 2.54 eV, against a gap of 2.59 eV without spin–orbit coupling. The 4f electrons of Pr are held in the core. That leaves out their moments, which would scatter the carriers, and their levels, which may lie in the gap and trap them.", "Within 0.3 eV of their top, the valence bands have maxima at Γ (one valley), at Γ (one valley, 0.08 eV lower) and at Γ (one valley, 0.25 eV lower).", "The highest power factor is sought among the dopings of 10¹⁷ to 10²¹ per cm³ that give the coefficient the carriers' own sign, and leave the Fermi level within 0.5 eV of the gap. At 300, 600 and 900 K it is still rising at one of those limits. At 300 K its coefficient is under 100 μV/K in size, so the carriers' own conduction of heat would leave a poor thermoelectric.", "The remaining notes are on the crystal's structure and ground state.", "Learned potentials relaxed some other structures of this formula and put them higher, and DFT didn't calculate them, so one may still be lower."]}, "run_times": {"this_property": ["VASP, r²SCAN single point, 2 runs (4 atoms): 15 s (49 k-points, light settings) and 33 s (196 k-points) on 4 vCPUs (AMD EPYC).", "VASP, r²SCAN single point with band energies (4 atoms, 108 k-points, bands at 77 k-points): 74 s on 4 vCPUs (AMD EPYC).", "VASP, r²SCAN+SOC single point with band energies, 3 runs (4 atoms, 108 k-points): from 3.6 min (bands at 48 k-points) to 5.1 min (bands at 143 k-points) on 16 vCPUs (AMD EPYC), summing to 13 min.", "BoltzTraP2, band interpolation and Boltzmann transport (4 atoms, 5 bands, 240 irreducible k-points): 5 s on 4 vCPUs (Intel Xeon).", "BoltzTraP2, band interpolation and search for valleys (4 atoms, 5 bands, 240 irreducible k-points): 3 s on 4 vCPUs (Intel Xeon).", "Together these used 3.6 vCPU-hours."]}}